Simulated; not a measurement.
{"formula": "CoCu2Al3", "space_group": "P4/mmm", "property": "magnetic moments under pressure", "method": {"name": "r²SCAN, from cells of slightly less and more volume with the shape and atoms relaxed, at 0 K", "program": "dft", "known_error": "In our tests of r²SCAN on three strongly magnetic metals, the net moment's fall with pressure was within 12% of the measured one in two of them, but three times too small in YFe₂, and in 29 crystals whose d ln m/d ln V was 1 or more, another meta-GGA found no magnetic order in half, and typically differed by a factor of two in the rest."}, "notes": ["The remaining notes are on the crystal's structure and ground state.", "r²SCAN puts the magnetic metals Cr, Fe and Co too low in energy beside many of their compounds, so one that has been made can seem unstable, most of all where that element is among its competing phases.", "r²SCAN can give a metal moments that are too large, or that the real one lacks, and can choose the wrong order."], "structure": {"cell": {"a": 2.915, "c": 8.758}, "sites": [["Co", "1a", 0, 0, 0], ["Cu", "2g", 0, 0, 0.3277], ["Al", "1d", 0.5, 0.5, 0.5], ["Al", "2h", 0.5, 0.5, 0.1538]], "relaxed_in": "r²SCAN", "starting_structure": "a calculated one from the Alexandria database"}, "values": {"log_moment_slope_with_log_volume": 1.31, "hydrostatic_bulk_modulus_GPa": 149}, "ground_state": {"method": "r²SCAN", "program": "dft", "energy_above_hull_meV_per_atom": 3, "magnetic_order": "ferromagnetic"}, "notes_on_the_results": {"notes": ["With 2% less and more volume (steps of 0.02 in ln V), and the shape and atoms relaxed, in the same magnetic order, the pressure changes by +3.12 and −2.85 GPa, which is a bulk modulus of 149 GPa. Each 1% of volume changes a by 0.31% and c by 0.38%.", "The integral of the spin density's size, which is 0.19 μB per atom, changes by −2.60% when squeezed and by +2.65% when stretched, so d ln m/d ln V is 1.31. The net moment changes by −0.012 and +0.013 μB per formula unit."]}, "run_times": {"this_property": ["r²SCAN relaxation in a fixed cell, 5 runs (6 atoms, 1,152 k-points, spin-polarised): from 8 s (1 step) to 18 s (4 steps) on 16 vCPUs (AMD EPYC), summing to 54 s."]}}